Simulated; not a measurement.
{"formula": "Ca2Ag4ZnAl3", "space_group": "P-4m2", "property": "orbital make-up of the electronic states", "method": {"name": "r²SCAN, with Löwdin's projections of the states", "program": "our DFT code", "known_error": "In our tests on 61 crystals, our DFT code and VASP agreed within 0.05 eV on a centre and 1 point on a share nine times in ten, but another choice of orbitals often changes a share by 10 to 60% of itself, and typically moves a centre by 0.1 eV, or by 0.3 for an early metal's d and 0.7 for a metal's p."}, "notes": ["Our DFT code projects the states on free atoms' orbitals, made orthogonal by Löwdin's method, and our own script averages over energy, so counts and shares are approximate.", "A shell's centre is the mean energy of the middle 80% of its filled states, over all its element's atoms, and its marks are the means around their 10% and 90% points. Its count includes its share of the bonds, so a formally empty shell has one too.", "In our tests against measurement (in arXiv:1505.05245 and arXiv:2007.11150), r²SCAN put the d states of Zn and Cd 1.6 to 3.2 eV too high.", "Energies are from the Fermi level, and states are counted down to −12 eV, or −17 for Zn 3d and Al 3p. A shell may have gaps between its marks, so its centre is a mean and needn't be a level. Weight in a distant band can pull a mark far out, and the centre too.", "Densities of states are of both spins, and are converged to about 5%, except beside narrow peaks and in dips. Those at the Fermi level are averaged over about 0.1 eV, so beside a steep edge they take in its tail.", "The rest of the states lies in shells that aren't named, such as most elements' outer s, or in no orbital, as between the atoms. Most metals' empty p shells aren't projected on, so their neighbours' counts and shares take in part of that weight.", "The empty d shell of Ca is projected on for the shares, and not for the counts.", "The d shell of Ca is wide enough to take in part of the neighbours' states, so its weight at the Fermi level can be too high."], "structure": {"cell": {"a": 4.366, "c": 10.831}, "sites": [["Ca", "2g", 0, 0.5, 0.2506], ["Ag", "1a", 0, 0, 0], ["Ag", "1b", 0.5, 0.5, 0], ["Ag", "2g", 0, 0.5, 0.6344], ["Zn", "1c", 0.5, 0.5, 0.5], ["Al", "1d", 0, 0, 0.5], ["Al", "2g", 0, 0.5, 0.8685]], "relaxed_in": "r²SCAN", "starting_structure": "a calculated one from the Alexandria database"}, "values": {"filled_shells": {"Ag 4d": {"electrons_per_atom": 9.8, "centre_eV": -5.52, "lower_mark_eV": -6.4, "upper_mark_eV": -4.7}, "Zn 3d": {"electrons_per_atom": 10.0, "centre_eV": -7.49, "lower_mark_eV": -7.6, "upper_mark_eV": -6.8}, "Al 3p": {"electrons_per_atom": 2.8, "centre_eV": -2.42, "lower_mark_eV": -6.0, "upper_mark_eV": -0.3}}, "states_at_the_fermi_level_per_eV_per_atom": 0.52, "mean_states_per_eV_per_atom_in_ranges_from_the_fermi_level": {"−1.5 to 0 eV": 0.42, "−0.3 to 0 eV": 0.5, "0 to 0.3 eV": 0.47, "0 to 1.5 eV": 0.39}, "shares_at_the_fermi_level_percent": {"Al 3p": 46, "Ca 3d": 23, "Ag 4d": 6, "the rest": 25}, "states_at_the_fermi_level_per_eV_per_atom_of_its_element": {"Ca 3d": 0.59, "Ag 4d": 0.072, "Zn 3d": 0.008, "Al 3p": 0.8}}, "ground_state": {"method": "r²SCAN", "program": "our DFT code", "energy_above_hull_meV_per_atom": 73, "magnetic_order": "none"}, "notes_on_the_results": {"notes": ["Within 1.5 eV of the Fermi level the density of states, per eV and atom and averaged over about 0.1 eV, is highest (0.52) at the Fermi level. Within 1.5 eV of the Fermi level it is lowest (0.29) at +1.45 eV."]}, "run_times": {"this_property": ["Our DFT code, r²SCAN single point with density of states, 2 runs (10 atoms, 256 k-points, 1,350-point k-mesh for the density of states): 14 to 33 s each on 16 vCPUs.", "Of these, the runs added for the analysis of the shells (methods run: r²SCAN) used 8.8 vCPU-minutes.", "Of these, the runs added for the analysis of the Fermi level (methods run: r²SCAN) used 3.7 vCPU-minutes.", "A calculation may also rest on runs that weren't added for it."]}}